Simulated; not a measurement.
{"formula": "CsPbI2F", "space_group": "P4/mmm", "property": "refractive index and optical absorption", "method": {"name": "r²SCAN+rVV10 by independent particles, moved to HSE06's gap, without excitons, local fields, phonons or spin–orbit coupling", "program": "dft", "known_error": "In our test on PbTe, whose gap spin–orbit coupling nearly closes, this method falsely made it a solar cell of 28% efficiency."}, "notes": ["If p, d or f levels of Pb and I form a band edge, spin–orbit coupling mixes them, which can shrink the spread between polarisations.", "The onsets share the error of HSE06's gap. In our tests on ten halides of Tl or Pb, HSE06 without spin–orbit coupling missed the measured gap by 0.3 eV on average, either way.", "In our tests on five halides of Tl or Pb, HSE06's gap with the coupling was 0.4 to 1.0 eV narrower than the measured one.", "The remaining notes are on the crystal's structure and ground state.", "Without spin–orbit coupling, the gap in r²SCAN+rVV10 of a compound of Pb, Bi or Po can be far wider than the real one, as it is in PbTe and Bi₂Te₃.", "With spin–orbit coupling a gap in r²SCAN+rVV10 is usually too narrow, so it needn't be nearer the real one than the gap without."], "caution": "Some of these results are doubtful; see the notes after them.", "structure": {"cell": {"a": 6.443, "c": 4.7}, "sites": [["Cs", "1a", 0, 0, 0], ["Pb", "1d", 0.5, 0.5, 0.5], ["I", "2e", 0, 0.5, 0.5], ["F", "1c", 0.5, 0.5, 0]], "relaxed_in": "r²SCAN+rVV10", "starting_structure": "a calculated one from the Alexandria database"}, "values": {"refractive_index_at_long_wavelengths": 2.14, "electronic_permittivity": 4.6, "refractive_index_at_589_nm": 2.41, "refractive_index_at_589_nm_by_polarisation": {"across c": 2.63, "along c": 1.87}, "birefringence_at_long_wavelengths": 0.463, "birefringence_at_589_nm": 0.762, "abbe_number": null, "onset_of_direct_absorption_at_1_per_μm_eV": 2.22, "onset_above_band_gap_eV": 0.02, "onset_of_direct_absorption_at_10_per_μm_eV": 2.89, "direct_absorption_at_589_nm_per_μm": 0, "efficiency_of_an_ideal_solar_cell_0.5_μm_thick_by_direct_absorption_percent": 17.6}, "ground_state": {"method": "r²SCAN+rVV10", "program": "dft", "energy_above_hull_meV_per_atom": 82, "magnetic_order": "none"}, "notes_on_the_results": {"notes": ["Spin–orbit coupling takes much of HSE06's gap, so this spectrum, which lacks it, may be far from the real one.", "Every transition is moved up by 0.32 eV, which makes the least direct gap 2.20 eV, as in HSE06. That is also its band gap.", "The transition across r²SCAN+rVV10's least direct gap, at A, is allowed: its Kane energy 2|p|²/m is 8.28 eV, as a mean over polarisations (12 across c and 0.00 along c). That is summed over the 2 transitions within about 0.03 eV of the lowest.", "Some polarisation reaches 1 per μm at 2.21 eV, and at 3.34 eV all of them do, a spread of 1.13 eV. By axis, it is first reached at 2.21 eV across c and 3.34 eV along c.", "Up to 9 eV, the mean ε₂, smoothed by 0.1 eV, has peaks of 5.1 at 4.0 eV and 5.5 at 7.7 eV.", "The mean index rises by 0.2309 from 656 to 486 nm, for an Abbe number of 6.1, which doesn't count, since the crystal absorbs at or near those wavelengths.", "Sunlight (AM1.5G) offers 10.6 mA/cm² above the band gap of 2.20 eV, of which a film 500 nm thick on a mirror, with no reflection at its front, absorbs 10.0. With only the radiative loss of a perfect absorber with that gap, a film's efficiency would be 17.6%.", "Spin–orbit coupling, which is left out, narrows the least direct gap by 1.07 eV, and may move the onsets by as much. The absorption at 589 nm could then be much stronger. A solar cell's efficiency could be far from this one."]}, "run_times": {"this_property": ["HSE06 single point with band energies (5 atoms, 54 k-points, bands at 2 k-points): 8 s on 16 vCPUs (Intel Xeon).", "r²SCAN+rVV10 single point with independent-particle optics (5 atoms, 90 k-points, 45-point k-mesh for the optics, 66 bands, k·p interpolation between the k-points): 44 s on 4 vCPUs (Intel Xeon).", "r²SCAN+rVV10 single point with independent-particle optics (5 atoms, 90 k-points, 1 k-point for the optics, 12 empty bands): 20 s on 4 vCPUs (Intel Xeon).", "Together these used 6.4 vCPU-minutes."]}}